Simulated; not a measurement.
{"formula": "Cu2BeSiSe4", "space_group": "I-42m", "property": "infrared spectrum", "method": {"name": "r²SCAN, from the harmonic vibrations at Γ and the Born charges", "program": "dft", "known_error": "In our tests of r²SCAN on 200 measured infrared and Raman lines of 41 crystals, half of the frequencies were within 1.6% and nine in ten within 7%, soft ones worst, but no intensity was compared with a measurement."}, "notes": ["By symmetry, the optical modes are 2A1 + 2B1, seen in Raman spectra alone; 4B2 + 6E, seen in both Raman and infrared spectra; and A2, seen in neither.", "Only a few kinds of bond are examined in naming a mode's motion, so it may also stretch others.", "The lines are at their harmonic, transverse frequencies. Stability away from Γ wasn't calculated. Intensities are areas, averaged over directions and for a mole of the formula as it's written. A relative one has the largest as 100, and is null where symmetry forbids the line. Brackets give the direction of the field that is absorbed. Only the main shares of the kinetic energy are given.", "The remaining notes are on the crystal's structure and ground state.", "Another structure of this formula, one from our own calculations in space group I-4, lies 34 meV per atom below the crystal.", "r²SCAN puts Cu's and Ag's filled d levels too high, so such a compound's gap is typically 0.6 to 1.1 eV too narrow, and can close."], "structure": {"cell": {"a": 5.312, "c": 11.176}, "sites": [["Cu", "4d", 0, 0.5, 0.25], ["Be", "2a", 0, 0, 0], ["Si", "2b", 0, 0, 0.5], ["Se", "8i", 0.247, 0.247, 0.1187]], "relaxed_in": "r²SCAN", "starting_structure": "a calculated one, made by putting other elements into a structure from the Materials Project or the Crystallography Open Database and relaxing it with the learned potential PET-OMat"}, "values": {"infrared_active_lines": 10, "strongest_line_cm-1": 359, "its_intensity_km_per_mol": 1599, "total_intensity_km_per_mol": 2401, "highest_polar_longitudinal_frequency_cm-1": 522, "lines": [{"frequency_cm-1": 85, "symmetry": "B1", "relative_intensity": null, "raman_active": true, "kinetic_energy": "Cu 70%, Se 30%"}, {"frequency_cm-1": 87, "symmetry": "E (⊥ c)", "relative_intensity": 0, "raman_active": true, "kinetic_energy": "Se 55%, Cu 35%"}, {"frequency_cm-1": 103, "symmetry": "E (⊥ c)", "relative_intensity": 0, "raman_active": true, "kinetic_energy": "Cu 67%, Se 30%"}, {"frequency_cm-1": 148, "symmetry": "B2 (∥ c)", "relative_intensity": 0, "raman_active": true, "kinetic_energy": "Se 83%"}, {"frequency_cm-1": 179, "symmetry": "B2 (∥ c)", "relative_intensity": 2, "raman_active": true, "kinetic_energy": "Cu 73%, Se 26%"}, {"frequency_cm-1": 188, "symmetry": "A2", "relative_intensity": null, "raman_active": false, "kinetic_energy": "Se 100%"}, {"frequency_cm-1": 191, "symmetry": "E (⊥ c)", "relative_intensity": 0, "raman_active": true, "kinetic_energy": "Se 65%, Cu 33%"}, {"frequency_cm-1": 191, "symmetry": "A1", "relative_intensity": null, "raman_active": true, "kinetic_energy": "Se 100%"}, {"frequency_cm-1": 198, "symmetry": "E (⊥ c)", "relative_intensity": 3, "raman_active": true, "kinetic_energy": "Se 61%, Cu 38%"}, {"frequency_cm-1": 213, "symmetry": "A1", "relative_intensity": null, "raman_active": true, "kinetic_energy": "Se 100%"}, {"frequency_cm-1": 239, "symmetry": "B1", "relative_intensity": null, "raman_active": true, "kinetic_energy": "Se 70%, Cu 30%"}, {"frequency_cm-1": 352, "symmetry": "B2 (∥ c)", "relative_intensity": 4, "raman_active": true, "kinetic_energy": "Si 61%, Be 21%, Se 18%", "motion": "stretches Si–Se"}, {"frequency_cm-1": 359, "symmetry": "E (⊥ c)", "relative_intensity": 100, "raman_active": true, "kinetic_energy": "Si 58%, Be 22%, Se 19%", "motion": "stretches Si–Se"}, {"frequency_cm-1": 423, "symmetry": "E (⊥ c)", "relative_intensity": 15, "raman_active": true, "kinetic_energy": "Be 72%, Si 25%", "motion": "stretches Be–Se"}, {"frequency_cm-1": 506, "symmetry": "B2 (∥ c)", "relative_intensity": 26, "raman_active": true, "kinetic_energy": "Be 72%, Si 21%", "motion": "stretches Be–Se"}]}, "ground_state": {"method": "r²SCAN", "program": "dft", "energy_above_hull_meV_per_atom": 37, "magnetic_order": "none"}, "notes_on_the_results": {"notes": ["The Born charges, as means over directions and each element's atoms, are 0.74 for Cu, 1.86 for Be, 2.73 for Si and −1.52 for Se. A line's dipole needn't follow from the mean Born charges, since their principal values run from 1.26 to 2.15 for Be and from −2.33 to −0.89 for Se."]}, "run_times": {"this_property": ["r²SCAN DFPT Γ-point phonons, permittivity and Born charges with their ground state (8 atoms, 147 k-points, 9×9×9 k-mesh for the density and further k-points of its own for the field's response): 55 s on 16 vCPUs (AMD EPYC)."]}}